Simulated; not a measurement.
{"formula": "CmZnSbO", "space_group": "P4/nmm", "property": "refractive index and optical absorption", "method": {"name": "r²SCAN by independent particles, moved to HSE06's gap, without excitons, local fields, phonons or spin–orbit coupling", "program": "dft", "known_error": "In our test on PbTe, whose gap spin–orbit coupling nearly closes, this method falsely made it a solar cell of 28% efficiency."}, "notes": ["Spin–orbit coupling, which is left out, may change the gap and this spectrum.", "The onsets share the error of HSE06's gap. We have no test on such magnets, and in our tests on four magnetic dioxides of actinides HSE06 missed the measured gap by 0.3 eV on average.", "The remaining notes are on the crystal's structure and ground state.", "Nearly all the compounds of Cm from which the hull is built are copies of like elements' compounds, so a missing competing phase is likelier than usual.", "The ground state's two gaps alone don't show whether spin–orbit coupling has inverted the bands.", "With spin–orbit coupling a gap in r²SCAN is usually too narrow, unless the bands are inverted, so it needn't be nearer the real one than the gap without.", "r²SCAN can choose the wrong magnetic order, or give one to a crystal that really has none."], "caution": "Some of these results are doubtful; see the notes after them.", "structure": {"origin_choice": 2, "cell": {"a": 4.129, "c": 9.503}, "sites": [["Cm", "2c", 0.25, 0.25, 0.3824], ["Zn", "2a", 0.75, 0.25, 0], ["Sb", "2c", 0.25, 0.25, 0.8161], ["O", "2b", 0.75, 0.25, 0.5]], "relaxed_in": "r²SCAN", "starting_structure": "a guess, made by putting other elements into another crystal's structure, with its cell estimated from like compounds, by learned potentials and a fit to DFT's volumes"}, "values": {"refractive_index_at_long_wavelengths": 3.36, "electronic_permittivity": 11.3, "refractive_index_at_589_nm": 3.95, "refractive_index_at_589_nm_by_polarisation": {"across c": 3.97, "along c": 3.93}, "birefringence_at_long_wavelengths": 0.113, "birefringence_at_589_nm": 0.039, "abbe_number": null, "onset_of_direct_absorption_at_1_per_μm_eV": 1.87, "onset_above_band_gap_eV": 0.98, "onset_of_direct_absorption_at_10_per_μm_eV": 2.27, "direct_absorption_at_589_nm_per_μm": 8.5, "efficiency_of_an_ideal_solar_cell_0.5_μm_thick_by_direct_absorption_percent": 12.6}, "ground_state": {"method": "r²SCAN", "program": "dft", "energy_above_hull_meV_per_atom": 0, "magnetic_order": "antiferromagnetic"}, "notes_on_the_results": {"notes": ["Spin–orbit coupling takes much of r²SCAN's gap, so this spectrum, which lacks it, may be far from the real one.", "Every transition is moved up by 0.41 eV, which makes the least direct gap 0.91 eV, as in HSE06. That is also its band gap, to within 0.02 eV.", "The transition across r²SCAN's least direct gap, at Γ, is weak: its Kane energy 2|p|²/m is 0.07 eV, as a mean over polarisations (0.10 across c and 0.00 along c). That is summed over the 2 transitions within about 0.03 eV of the lowest. The first transition at that point whose mean Kane energy is 1 eV or more lies 1.11 eV higher.", "Direct absorption that is under 1 per μm, but can still matter in a thick piece, begins at the least direct gap of 0.91 eV.", "Some polarisation reaches 1 per μm at 1.79 eV, and at 1.96 eV all of them do, a spread of 0.17 eV. By axis, it is first reached at 1.79 eV across c and 1.96 eV along c.", "Up to 8 eV, the mean ε₂, smoothed by 0.1 eV, has a peak of 24 at 3.9 eV.", "Light of 589 nm lies above the direct gap, so the index there is the real part of a complex one, which we haven't tested and which can change fast with the wavelength. The mean index rises by 0.1523 from 656 to 486 nm, for an Abbe number of 19.4, which doesn't count, since the crystal absorbs at or near those wavelengths.", "Sunlight (AM1.5G) offers 52.1 mA/cm² above the band gap of 0.89 eV, of which a film 500 nm thick on a mirror, with no reflection at its front, absorbs 23.3. With only the radiative loss of a perfect absorber with that gap, a film's efficiency would be 12.6%.", "In a magnet one shift for all transitions is crude, and those within an ion's own shell, which colour many such crystals, are missing. With Cm, spin–orbit coupling could lower the edge by anything from almost nothing to about 1.2 eV, and no value from this spectrum is corrected for that. If p, d or f levels of Cm and Sb form a band edge, spin–orbit coupling mixes them, which can brighten a weak or forbidden transition, though not one that parity forbids, and can shrink the spread between polarisations. r²SCAN misplaces the f levels of Cm, so the transitions from or to them are unreliable.", "The remaining notes are on the crystal's structure and ground state.", "In r²SCAN, a gap as narrow as this crystal's is often half the real one, or less."]}, "run_times": {"this_property": ["HSE06 single point with band energies, 2 runs (8 atoms, 75 k-points, bands at 7 k-points, spin-polarised): 2.7 to 3.1 min each on 16 vCPUs (Intel Xeon).", "PBEsol+U single point, 2 runs (8 atoms, 16 k-points, spin-polarised): 7 to 8 s each on 4 vCPUs (Intel Xeon).", "PBEsol+U search for the lowest filling of the orbitals (8 atoms, 16 k-points, spin-polarised, light settings): 4 s on 4 vCPUs (Intel Xeon).", "r²SCAN single point with independent-particle optics, 2 runs (8 atoms, 256 k-points, spin-polarised): 1.7 min (1 k-point for the optics, 36 empty bands) and 13 min (56 empty bands, k·p interpolation between the k-points) on 4 vCPUs (Intel Xeon).", "Together these used 2.6 vCPU-hours."]}}